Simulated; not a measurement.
{"material": "Er₃Si₅ on AlGaN₂(000-1)", "family": "contacts to nitride semiconductors", "design": {"semiconductor": "AlGaN2", "face": "(000-1)", "contact": "Er3Si5"}, "name": "Er₃Si₅ on AlGaN₂(000-1)", "semiconductor": "AlGaN2", "semiconductor_face": "(000-1)", "contact": "Er3Si5", "contact_structure": "AlB₂ type with ordered vacancies", "contact_space_group": "P-62m", "spin": "none, so any magnetic order is left out", "terminating_element": null, "segregated_element": null, "method": "Periodic cells of alternating semiconductor and contact, each with two interfaces and its own orientation of the contact, which takes the strain. The learned potential PET-MAD chose each cell's endings and arrangement. Our DFT code then relaxed all but the semiconductor's middle in r²SCAN (with that build's own PAW datasets, at 510 eV). That build's own runs of the bulk crystals set its energies and levels against tables of the crystals' lattices, energies of formation and HSE06 band edges. A barrier joins r²SCAN's Fermi level to the bulk's HSE06 band edges through the electrostatic potential in that middle, with spin–orbit coupling in the valence edge. It is the named face's, and the interface energy is the mean of that face's and the opposite one's. The interface energy is against the bulk semiconductor and the strained contact, whose strain energy is the learned potential's, at the chemical potentials given, which are in the middle of any range that is left free, and against the pure element for any added atoms. That with no reservoir has each cell at the potentials that favour it least, of those that the two crystals allow with the difference between the two mixed elements held as given. A relaxation has settled once its forces are under 0.12 eV/Å and the next step promises under 0.03 eV, or once they are under 0.35 eV/Å and two steps have gained under 0.03 eV.", "check_against_measurements": {"summary": "This method failed its comparison with measurements on such contacts. Against published electron barriers of 13 contacts on GaN and AlN, it was 1.16 eV off (root mean square), though studies of n-type and p-type layers differ by more than that among themselves. Within one study, the difference between two contacts was 1.00 eV off, which is worse than the 0.42 eV of predicting none. AlGaN₂, BN, most compounds and interface energies are unchecked. That comparison came before the search was made to favour stoichiometric faces, and a rerun of most of its cases was still worse than predicting none. The calculated gaps of GaN and AlN are 3.15 and 5.61 eV, against a measured 3.43 (Liu et al., MRS Proceedings) and 6.02 (Physical Review B 82, 075208, 2010). So these values are this method's, and aren't known to be a real contact's.", "properties": {}}, "notes": ["across this face the ordered alloy is a stack of pure planes, and each face is tried with only three of its four endings, so which parent compound's layer the contact meets, and a surplus of up to a plane, needn't be a preference", "on this polar face the barrier is rough, as the potential's slope in the semiconductor's middle is followed in a straight line to the face", "the 4f electrons of Er are held in the core, as for a trivalent atom", "every interface is clean and at 0 K; the search lets the outer 3 to 4 Å of each crystal mix, which for a reactive metal can take up most or all of the contact, as that may be only 11 Å thick", "the search is short and can miss the lowest arrangement, and the barriers have no image lowering or band bending", "the k-mesh is shifted to leave out the zone's centre, so states at a band's very edge aren't sampled; a negative barrier means that the Fermi level lies in the band, and its size is rough", "VASP supplied the band edges' small steps from the k-mesh to the true extrema, and the spin–orbit shift", "the learned potential was given Y in place of Er", "the two mixed elements' chemical potentials differ as the energies of formation of AlN and GaN do, or as nearly as the contact allows", "in choosing the cells, any more or less N than a stoichiometric face has was priced at whichever end of the semiconductor's range of chemical potentials favours it least", "AlGaN₂ is an ordered crystal, which stands for the alloy with equal parts", "the search could add or remove outer atoms, so the element that meets the contact needn't be the one that usually ends this face"], "caution": "Some of these results are doubtful; see the notes after them.", "electron_barrier_eV": 1.11, "hole_barrier_eV": 3.07, "hse06_band_gap_eV": 4.18, "interface_energy_J_per_m2": 0.73, "interface_energy_with_no_reservoir_J_per_m2": 2.03, "values_are": "means over the cells", "cells_without_a_result": 0, "barrier_standard_error_eV": 0.27, "barrier_standard_error_is": "from the 0.27 eV by which such a contact's cells usually scatter", "chemical_potentials_against_the_elements_eV": {"Al": -2.6, "Ga": -0.65, "N": -0.65, "Er": -0.91, "Si": -0.54}, "cells": [{"contact_face": "(0001)", "contact_strains_percent": [-3.6, -3.6], "area_angstrom2": 34.3, "formula": "Al16Er13Ga16N35Si15", "electron_barrier_eV": 1.11, "hole_barrier_eV": 3.07, "interface_energy_J_per_m2": 0.73, "rough_electron_barrier_at_the_opposite_face_eV": 0.73, "depth_of_the_deepest_atom_whose_bonding_differs_from_the_bulks_angstrom": 5.6, "k_mesh": [6, 6, 1], "largest_force_eV_per_angstrom": 0.171, "relaxation_settled": true, "thickest_mixed_layer_angstrom": 1.6, "contact_atoms": 28, "contact_atoms_over_3.6_angstrom_from_the_semiconductors": 17, "structure_from_the_learned_potential": {"lattice_angstrom": [[6.291, 0.0, 0.0], [3.145, 5.448, 0.0], [-2.881, -0.554, 37.405]], "species": ["Si", "Si", "Si", "Si", "Si", "Er", "Er", "Er", "N", "N", "N", "Er", "Ga", "N", "N", "N", "Ga", "N", "Ga", "Ga", "Al", "Al", "Al", "Al", "N", "N", "N", "N", "Ga", "Ga", "Ga", "Ga", "N", "N", "N", "N", "Al", "Al", "Al", "Al", "N", "N", "N", "N", "Ga", "Ga", "Ga", "Ga", "N", "N", "N", "N", "Al", "Al", "Al", "Al", "N", "N", "N", "N", "Ga", "Ga", "Ga", "Ga", "N", "N", "N", "N", "Al", "Al", "Al", "Al", "N", "N", "N", "N", "Er", "Er", "Er", "Si", "Si", "Si", "Si", "Si", "Er", "Er", "Er", "Si", "Si", "Si", "Si", "Si", "Er", "Er", "Er"], "cartesian_positions_angstrom": [[7.545, 3.275, -14.15], [5.221, 3.756, -14.133], [2.152, 1.109, -14.106], [4.488, 1.52, -14.048], [2.784, 5.052, -14.073], [6.693, 5.158, -11.871], [3.227, 3.216, -11.639], [6.632, 1.257, -11.71], [4.662, 4.923, -10.918], [7.352, 3.228, -10.932], [4.738, 1.35, -10.251], [5.542, 3.399, -9.592], [4.698, 0.93, -8.275], [6.308, 5.505, -7.359], [4.757, 2.702, -7.318], [6.182, -0.013, -7.373], [1.488, 0.867, -7.779], [7.949, 2.67, -7.236], [3.0, 3.625, -8.392], [6.372, 3.634, -7.064], [-0.045, -0.018, -5.457], [7.96, 2.676, -5.317], [6.3, 5.543, -5.351], [4.64, 2.68, -5.424], [4.719, 0.913, -4.816], [6.304, 3.645, -4.971], [1.548, 0.881, -4.842], [3.159, 3.642, -4.811], [4.718, 0.908, -2.846], [6.291, 3.632, -2.846], [1.573, 0.908, -2.846], [3.145, 3.632, -2.846], [0.0, 0.0, -2.178], [7.864, 2.724, -2.178], [6.291, 5.448, -2.178], [4.718, 2.724, -2.178], [0.0, 0.0, -0.286], [7.864, 2.724, -0.286], [6.291, 5.448, -0.286], [4.718, 2.724, -0.286], [4.718, 0.908, 0.286], [6.291, 3.632, 0.286], [1.573, 0.908, 0.286], [3.145, 3.632, 0.286], [4.718, 0.908, 2.252], [6.291, 3.632, 2.252], [1.573, 0.908, 2.252], [3.145, 3.632, 2.252], [0.0, 0.0, 2.919], [7.864, 2.724, 2.919], [6.291, 5.448, 2.919], [4.718, 2.724, 2.919], [-0.001, 0.001, 4.803], [7.866, 2.726, 4.803], [6.292, 5.447, 4.803], [4.719, 2.724, 4.806], [4.716, 0.907, 5.397], [6.293, 3.63, 5.397], [1.573, 0.908, 5.391], [3.146, 3.634, 5.397], [1.572, 0.91, 7.33], [3.152, 3.64, 7.343], [4.709, 0.912, 7.343], [6.292, 3.624, 7.343], [6.291, 0.014, 8.034], [4.717, 2.726, 8.026], [6.278, 5.444, 8.034], [1.582, 2.718, 8.034], [6.257, 0.049, 9.891], [1.63, 2.735, 9.892], [6.27, 5.396, 9.892], [4.718, 2.727, 9.892], [6.3, 3.603, 10.54], [4.685, 0.916, 10.542], [3.165, 3.659, 10.542], [1.573, 0.911, 10.708], [3.553, 1.087, 12.569], [3.863, 4.554, 12.574], [6.713, 2.552, 12.574], [6.266, 4.548, 14.644], [5.511, 0.482, 14.645], [2.363, 3.164, 14.645], [4.71, 2.731, 14.671], [1.569, 0.913, 14.711], [6.752, 2.638, 16.811], [3.614, 1.009, 16.811], [3.771, 4.545, 16.812], [1.573, 0.916, 18.967], [4.71, 2.732, 18.969], [2.374, 3.155, 18.975], [5.521, 0.495, 18.972], [6.252, 4.546, 18.974], [6.747, 2.619, 21.11], [3.604, 1.011, 21.12], [3.794, 4.56, 21.119]]}, "structure_relaxed_in_r2scan": {"lattice_angstrom": [[6.291, 0.0, 0.0], [3.145, 5.448, 0.0], [-2.972, -0.448, 37.005]], "species": ["Si", "Si", "Si", "Si", "Si", "Er", "Er", "Er", "N", "N", "N", "Er", "Ga", "N", "N", "N", "Ga", "N", "Ga", "Ga", "Al", "Al", "Al", "Al", "N", "N", "N", "N", "Ga", "Ga", "Ga", "Ga", "N", "N", "N", "N", "Al", "Al", "Al", "Al", "N", "N", "N", "N", "Ga", "Ga", "Ga", "Ga", "N", "N", "N", "N", "Al", "Al", "Al", "Al", "N", "N", "N", "N", "Ga", "Ga", "Ga", "Ga", "N", "N", "N", "N", "Al", "Al", "Al", "Al", "N", "N", "N", "N", "Er", "Er", "Er", "Si", "Si", "Si", "Si", "Si", "Er", "Er", "Er", "Si", "Si", "Si", "Si", "Si", "Er", "Er", "Er"], "cartesian_positions_angstrom": [[7.626, 3.153, -13.983], [5.326, 3.603, -14.102], [2.227, 0.998, -13.944], [4.593, 1.403, -13.907], [2.884, 4.954, -13.926], [6.886, 4.979, -11.78], [3.302, 2.878, -11.565], [6.824, 0.9, -11.279], [4.832, 4.465, -11.188], [7.476, 3.051, -10.897], [4.702, 1.212, -10.206], [5.601, 3.211, -9.594], [4.678, 0.855, -8.177], [6.254, 5.508, -7.315], [4.77, 2.7, -7.303], [6.178, -0.033, -7.308], [1.434, 0.883, -8.255], [7.952, 2.65, -7.224], [3.084, 3.637, -8.206], [6.409, 3.658, -7.105], [-0.032, -0.005, -5.462], [7.954, 2.662, -5.35], [6.275, 5.553, -5.387], [4.661, 2.685, -5.41], [4.708, 0.914, -4.786], [6.302, 3.646, -4.906], [1.547, 0.886, -4.779], [3.159, 3.637, -4.786], [4.718, 0.908, -2.846], [6.291, 3.632, -2.846], [1.573, 0.908, -2.846], [3.145, 3.632, -2.846], [0.0, 0.0, -2.178], [7.864, 2.724, -2.178], [6.291, 5.448, -2.178], [4.718, 2.724, -2.178], [0.0, 0.0, -0.286], [7.864, 2.724, -0.286], [6.291, 5.448, -0.286], [4.718, 2.724, -0.286], [4.718, 0.908, 0.286], [6.291, 3.632, 0.286], [1.573, 0.908, 0.286], [3.145, 3.632, 0.286], [4.718, 0.908, 2.252], [6.291, 3.632, 2.252], [1.573, 0.908, 2.252], [3.145, 3.632, 2.252], [0.0, 0.0, 2.919], [7.864, 2.724, 2.919], [6.291, 5.448, 2.919], [4.718, 2.724, 2.919], [-0.001, 0.002, 4.813], [7.866, 2.725, 4.813], [6.29, 5.446, 4.813], [4.718, 2.724, 4.817], [4.715, 0.906, 5.385], [6.295, 3.63, 5.386], [1.573, 0.908, 5.383], [3.145, 3.637, 5.386], [1.573, 0.908, 7.341], [3.153, 3.643, 7.352], [4.706, 0.91, 7.352], [6.296, 3.62, 7.353], [6.288, 0.018, 8.01], [4.718, 2.724, 7.993], [6.278, 5.438, 8.011], [1.589, 2.718, 8.01], [6.251, 0.044, 9.902], [1.63, 2.737, 9.903], [6.275, 5.392, 9.903], [4.718, 2.724, 9.893], [6.304, 3.588, 10.49], [4.675, 0.92, 10.496], [3.176, 3.665, 10.49], [1.573, 0.907, 10.658], [3.524, 1.14, 12.56], [3.926, 4.533, 12.557], [6.665, 2.492, 12.554], [6.257, 4.544, 14.558], [5.493, 0.456, 14.555], [2.359, 3.149, 14.557], [4.708, 2.716, 14.603], [1.555, 0.904, 14.626], [6.732, 2.602, 16.678], [3.584, 1.035, 16.685], [3.804, 4.534, 16.67], [1.566, 0.909, 18.802], [4.707, 2.722, 18.806], [2.37, 3.148, 18.799], [5.51, 0.474, 18.791], [6.258, 4.536, 18.802], [6.715, 2.569, 20.899], [3.583, 1.036, 20.878], [3.831, 4.558, 20.92]]}}], "notes_on_the_results": {"notes": ["in cell 1 the two interfaces together hold much more N than the semiconductor's formula gives, as the search could add and remove atoms; a real contact with less N to draw on could have another barrier", "in its cell the two crystals have mixed, so the interface isn't abrupt: the barrier there is that of the mixed layer found, and not of the contact's own crystal and face, and the interface energy includes the heat of that reaction, as far as this thin cell and short search let it go", "the search could add or remove atoms at the chemical potentials given, as if from a reservoir, and the interface energy includes what that gained; had the two crystals been their only source, with pure elements left over or the alloy's proportions shifted, the same cells would give 2.03 J/m², or less if those elements reacted in turn"]}, "run_times": ["structure search with the learned potential PET-MAD (95 atoms): 464 s on 16 vCPUs (AMD EPYC).", "r²SCAN relaxation of a contact's cell in our DFT code (95 atoms): 301 s on 16 vCPUs (AMD EPYC).", "r²SCAN single point of a contact's cell in our DFT code (95 atoms): 79 s on 16 vCPUs (Intel Xeon).", "r²SCAN single point of the bulk semiconductor in our DFT code (4 atoms): 4 s on 16 vCPUs (AMD EPYC).", "r²SCAN single points of the bulk references in our DFT code, 2 runs (4 to 8 atoms): 5 to 15 s each on 8 vCPUs (AMD EPYC).", "r²SCAN single points of the bulk references in our DFT code, 5 runs (1 to 4 atoms): 4 to 7 s each on 16 vCPUs (AMD EPYC, Intel Xeon)."]}